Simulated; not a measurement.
{"formula": "Ni6Zn2B", "space_group": "Fm-3m", "property": "optical response and colour of a metal", "method": {"name": "r²SCAN", "program": "dft", "known_error": "In our tests on 21 metals, its reflectance near 633 nm missed the measured one by 4 percentage points in the median, but by 19 to 28 in copper, TiN and AuAl₂, and in an earlier test by 38 in VN."}, "notes": ["The spectrum is that of independent particles, without local fields or spin–orbit coupling. The free electrons' damping isn't calculated, but taken as 0.1 eV. The transitions between bands are smeared by 0.1 eV, and their lifetimes, which would smooth peaks and dips, are left out.", "A reflectance is a flat surface's at normal incidence, and the colour is that of its mirror reflection in daylight. They and ε are means over polarisations. The film is free-standing and has that mean ε, and the sunlight is AM1.5G. The sphere is far smaller than the wavelength, and a value for a range is a mean over photon energy.", "These are the figures of the magnetic order that is given, and can change much with that order. The plasma energy and colour can be far off if the moments are false.", "The lowest plasmon is taken as the first energy at which ε₁ rises through zero with an ε₂ under 2, or under 5 if that zero is sharp. The strongest peak of energy loss can lie far higher. Over 8 eV ε₁ often grazes zero, so the plasmon can be many eV wide, and another zero could have counted. Its energy hasn't been tested against measurement."], "caution": "The crystal's structure or ground state is in some doubt; see the notes after the results.", "values": {"unscreened_plasma_energy_of_free_electrons_eV": 3.19, "lowest_plasmon_eV": 15.87, "interband_onset_eV": null, "reflectance_percent": {"450 nm": 49, "550 nm": 60, "633 nm": 65, "650 nm": 66}, "permittivity_at_633_nm": {"ε1": -10, "ε2": 18}, "interband_ε2": {"0.5 eV": 62, "0.75 eV": 77, "1 eV": 69, "1.25 eV": 45, "1.5 eV": 26, "2 eV": 16, "3 eV": 9.0, "5 eV": 7.3}, "plasmonic_quality_−ε1/ε2_at_633_nm": 0.59, "colour_CIELAB": {"L*": 82, "a*": 0, "b*": 11, "C*": 11}, "sunlight_absorbed_by_an_opaque_piece_percent": 36, "daylight_through_a_10_nm_film_percent": 30, "absorption_of_a_small_sphere_in_water_um2_per_um3": {"400 to 700 nm": 22, "700 to 1350 nm": 3.9}, "mean_interband_ε2_from_800_to_2500_nm": 58}, "structure": {"cell": {"a": 7.266}, "sites": [["Ni", "24e", 0.2611, 0, 0], ["Zn", "8c", 0.25, 0.25, 0.25], ["B", "4a", 0, 0, 0]], "relaxed_in": "r²SCAN", "starting_structure": "a calculated one from the Alexandria database"}, "ground_state": {"method": "r²SCAN", "program": "dft", "energy_above_hull_meV_per_atom": 34, "magnetic_order": "ferromagnetic", "kind_of_order_is_decided_in_this_method": false}, "notes_on_the_results": {"notes": ["The mean ε₁ first rises through zero at 0.38 eV, but with an ε₂ of 71 that is too damped to count as a plasmon. The lowest zero that is sharp, or has little loss, is the plasmon at 15.87 eV.", "Up to 8 eV, the mean ε₂ of the transitions between bands has local peaks of 89 at 0.8 eV and 10 at 5.5 eV. It is already over 1 at 0.3 eV, the lowest energy that is looked at, so no onset is given. A clear window, in which it stays under 1 just above the plasmon, is looked for only where the plasmon lies under 5 eV.", "Between 0.5 and 5 eV, a small sphere of it in water absorbs with its most prominent peak at 3.68 eV, where its cross-section for each volume is 45 μm² per μm³ and ε is 0.12 + 6.8i. The sphere's plasmon needs ε₁ near −3.5 and a small ε₂.", "The remaining notes are on the crystal's structure and ground state.", "The magnetic order is undecided, since the lowest states are too close to rank with confidence. DFT often gives a metal weak moments that the real one lacks, so this one's may not be real."]}, "run_times": {"this_property": ["r²SCAN single point with independent-particle optics (9 atoms, 1,024 k-points, 63 empty bands, k·p interpolation between the k-points, spin-polarised): 8.2 min on 4 vCPUs (AMD EPYC)."]}}